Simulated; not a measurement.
{"formula": "CaMg2Ru", "space_group": "Cmcm", "property": "Mössbauer parameters", "of": {"nucleus": "99Ru"}, "method": {"name": "r²SCAN", "program": "dft", "known_error": "In our tests its isomer shifts missed 11 measured ones by 0.06 mm/s on average, of a range of 1.9."}, "notes": ["The parameters are for atoms at rest. Velocities are for the γ ray of 89.4 keV. The coupling is eQVzz, for the excited level's tabulated quadrupole moment Q of +231 mb (Stone, IAEA, INDC(NDS)-0833, 2021).", "The isomer shift is against Ru metal, from the density at the nucleus by a straight line that is fitted to the measured shifts of 11 sites. Four of those are complex ions, which we calculated in salts of our own choice. We haven't compared this nucleus's calculated couplings with measured ones.", "Where the asymmetry is near 1, the signs and Vzz's axis say little."], "values": {"sites": {"Ru": {"isomer_shift_mm_per_s": -0.16, "quadrupole_coupling_mm_per_s": -0.23, "Vzz_1e21_V_per_m2": -2.96, "asymmetry": 0.85, "Vzz_axis": "along c"}}}, "structure": {"cell": {"a": 4.259, "b": 10.268, "c": 8.083}, "sites": [["Ca", "4c", 0, 0.0554, 0.25], ["Mg", "8f", 0, 0.3373, 0.0629], ["Ru", "4c", 0, 0.7647, 0.25]], "relaxed_in": "r²SCAN", "starting_structure": "a calculated one from the Alexandria database"}, "ground_state": {"method": "r²SCAN", "program": "dft", "energy_above_hull_meV_per_atom": 135, "magnetic_order": "none"}, "notes_on_the_results": {"notes": ["By Löwdin's projections, Ru's d orbitals hold 8.21 electrons, and dxy + dx²−y² − (dxz + dyz)/2 − dz² is −0.02, with z along the axis of Vzz. These counts move charge from anions to cations, so they compare only between sites with like neighbours, and to about 0.03 electron. A positive imbalance makes Vzz more positive, but uneven p orbitals, which aren't counted, often outweigh it."]}, "run_times": {"this_property": ["r²SCAN single point with electric field gradients, 2 runs (8 atoms): 10 s (1,024 k-points) and 22 s (2,240 k-points) on 16 vCPUs (Intel Xeon).", "r²SCAN single point (8 atoms, 540 k-points): 38 s on 4 vCPUs (Intel Xeon).", "Together these used 11 vCPU-minutes."]}}